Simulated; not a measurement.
{"formula": "K2NaNpO4", "space_group": "P2/m", "property": "Mössbauer parameters", "of": {"nucleus": "237Np"}, "method": {"name": "r²SCAN", "program": "dft", "known_error": "In our tests its isomer shifts missed 6 measured ones by 6 mm/s on average, of a range of 92."}, "notes": ["The parameters are for atoms at rest. They are calculated with harder PAW data than usual. Velocities are for the γ ray of 59.54 keV. They are calculated without the U, on the structure and in the magnetic order that r²SCAN+U gave. The coupling is eQVzz, for the ground level's tabulated quadrupole moment Q of +3886 mb (Stone, IAEA, INDC(NDS)-0833, 2021).", "The isomer shift is against NpAl₂, from the density at the nucleus by a straight line that is fitted to the measured shifts of 6 sites. So few sites, of which only one is in a metal, make the known error itself unsure. The one of Np(VI) was missed by 16 mm/s when it was left out of the fit. We haven't compared this nucleus's calculated couplings with measured ones.", "Spin–orbit coupling is left out, which can move the gradients at and beside Np. In our tests it moved some heavy elements' by next to nothing, and Bi's in Bi₂Se₃ by over half.", "The gradients are those of the magnetic state, whose order, uneven filling of the orbitals or slight distortion can give a site a gradient or an asymmetry that the structure's symmetry forbids.", "The remaining notes are on the crystal's structure and ground state.", "The ground state's moments on neptunium are the spins alone, without the orbital moments that spin–orbit coupling brings. The real moments on neptunium, and their order, may be quite different, or they may vanish.", "With spin–orbit coupling a gap in r²SCAN+U is usually too narrow, so it needn't be nearer the real one than the gap without.", "r²SCAN+U can choose the wrong magnetic order, or give one to a crystal that really has none."], "caution": "The crystal's structure or ground state is in some doubt; see the notes after the results.", "values": {"sites": {"Np": {"isomer_shift_mm_per_s": -32, "quadrupole_coupling_mm_per_s": null}}}, "structure": {"cell": {"a": 5.909, "b": 3.538, "c": 6.419, "beta": 107.78}, "sites": [["K", "1a", 0, 0, 0], ["K", "1e", 0.5, 0.5, 0], ["Na", "1f", 0, 0.5, 0.5], ["Np", "1g", 0.5, 0, 0.5], ["O", "2m", 0.2866, 0, 0.6859], ["O", "2n", 0.2879, 0.5, 0.3066]], "relaxed_in": "r²SCAN+U (U = 1 eV on Np)", "starting_structure": "a calculated one from the Alexandria database"}, "ground_state": {"method": "r²SCAN+U", "program": "dft", "energy_above_hull_meV_per_atom": 0, "magnetic_order": "ferromagnetic", "kind_of_order_is_decided_in_this_method": false}, "notes_on_the_results": {"notes": ["At Np the calculation gives a quadrupole coupling eQVzz of −86.75 mm/s, from Vzz = −44.3 along b and η = 0.21, with Vzz in 10²¹ V/m².", "No quadrupole coupling is given as a value, since the f shell may be partly filled, and this calculation can't be relied on for which of its orbitals are filled.", "No hyperfine field is given, since at Np it usually comes mostly from the 5f electrons' orbital moment, which needs spin–orbit coupling.", "The remaining notes are on the crystal's structure and ground state.", "The magnetic order is undecided, since the lowest states are too close to rank with confidence.", "The electrons with a U may settle in several states, and this is the lowest that a search found in this cell."]}, "run_times": {"this_property": ["r²SCAN single point (8 atoms, 80 k-points, spin-polarised): 32 s on 4 vCPUs (Intel Xeon).", "r²SCAN single point (8 atoms, 300 k-points, spin-polarised): 24 s on 16 vCPUs (Intel Xeon).", "r²SCAN single point with electric field gradients (8 atoms, 300 k-points, spin-polarised, 800 eV cutoff): 48 s on 16 vCPUs (Intel Xeon).", "Together these used 21 vCPU-minutes."]}}